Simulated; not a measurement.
{"formula": "MgTiO3", "space_group": "R-3", "property": "the elastic constants, and the bulk, shear and Young's moduli, in HSE06", "method": {"name": "small strains in HSE06, starting from the crystal as relaxed in HSE06", "program": "dft", "run_in": "HSE06", "as_run": ["The DFT code strained the relaxed crystal in HSE06. Its stresses are corrected for a coarse k-mesh by runs of r²SCAN."], "in_general": "The crystal is relaxed in HSE06, with D3 dispersion if its ground state is in HSE06+D3 or has layers, chains or molecules, and strained slightly along each independent direction, in its magnetic order. Each cell's atoms are relaxed on a coarse k-mesh, and r²SCAN's change of stress on a fine one corrects for that, except in magnetic, correlated or nearly gapless insulators. The moduli are Hill's means at 0 K. The DFT code relaxes the crystal and each strained cell's atoms, and gives the stresses. Our own scripts combine them and fit the constants."}, "notes": ["The DFT code strained the relaxed crystal in HSE06. Its stresses are corrected for a coarse k-mesh by runs of r²SCAN."], "values": {"bulk_modulus_in_HSE06_in_GPa": 181, "shear_modulus_in_HSE06_in_GPa": 96, "Young's_modulus_in_HSE06_in_GPa": 244}, "structure": {"cell": {"a": 5.043, "c": 13.871}, "sites": [["Mg", "6c", 0, 0, 0.1449], ["Ti", "6c", 0, 0, 0.3554], ["O", "18f", 0.0172, 0.3726, 0.9205]], "relaxed_in": "HSE06", "starting_structure": "a measured one from the Crystallography Open Database"}, "notes_on_the_results": {"notes": ["Elastic constants in GPa (atoms relaxed under strains of about 1%, x along a and y in the plane of a and b): C₁₁ = 353, C₁₂ = 149, C₁₃ = 89.9, C₃₃ = 287, C₄₄ = 83.7, C₁₄ = 16.9, C₁₅ = 4.4.", "A polycrystal, by Hill's mean: bulk modulus 181 GPa, shear modulus 95.6 GPa, Young's modulus 244 GPa, Poisson's ratio 0.28.", "Held at the hybrid's lattice and not its own, and with its atoms relaxed, r²SCAN gives a bulk modulus of 183 GPa and a shear modulus of 96.1 GPa."]}, "run_times": {"this_calculation": ["r²SCAN relaxation in a fixed cell for the elastic constants, 5 runs (10 atoms, 6×6×6 k-mesh): from 21 s to 50 s (both of those: 5 steps) on 16 vCPUs (Intel Xeon), summing to 2.7 min.", "HSE06 relaxation in a fixed cell for the elastic constants, 4 runs (10 atoms, 3×3×3 k-mesh): from 20 s (3 steps) to 1.8 min (5 steps) on 16 vCPUs (Intel Xeon), summing to 4.5 min.", "r²SCAN single point for the elastic constants, 8 runs (10 atoms): from 2 s (3×3×3 k-mesh) to 14 s (6×6×6 k-mesh) on 4 vCPUs (Intel Xeon), summing to 58 s.", "Together these used 2.0 vCPU-hours."]}}